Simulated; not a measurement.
{"formula": "KNaPa2O6", "space_group": "R3", "property": "band gap", "method": {"name": "HSE06, without phonons or spin–orbit coupling, but for the values that name the coupling", "program": "dft", "known_error": "In our three tests on gaps that end in an empty f level, HSE06 without spin–orbit coupling lay 0 to 1.1 eV above the measured optical gap."}, "notes": ["HSE06's band edges were sought on its k-mesh, at points where the ground state's bands lie at or near their edges, and where its own levels pointed to a narrower gap. So a place that symmetry doesn't fix is usually taken from those bands, and is only rough.", "The change that spin–orbit coupling makes to the gap is from HSE06 made self-consistent with it.", "Coordinates of k are in the reciprocal axes of the conventional cell.", "The remaining notes are on the crystal's structure and ground state.", "Few compounds of Pa have been made, so a missing competing phase is likelier than usual."], "structure": {"cell": {"a": 6.019, "c": 14.996}, "sites": [["K", "3a", 0, 0, 0], ["Na", "3a", 0, 0, 0.4777], ["Pa", "3a", 0, 0, 0.25], ["Pa", "3a", 0, 0, 0.7522], ["O", "9b", 0.0011, 0.4181, 0.5021], ["O", "9b", 0.0081, 0.5586, 0.0054]], "relaxed_in": "r²SCAN", "starting_structure": "a calculated one from the Alexandria database"}, "values": {"band_gap_eV": 5.05, "gap_type": "direct", "valence_top_at": "near k = (0, 0, 0.17)", "conduction_bottom_at": "near k = (0, 0, 0.17)", "least_direct_gap_eV": 5.05, "band_gap_with_spin_orbit_eV": 4.37, "least_direct_gap_with_spin_orbit_eV": 4.37}, "ground_state": {"method": "r²SCAN", "program": "dft", "energy_above_hull_meV_per_atom": 25, "band_gap_eV": 3.47, "band_gap_with_spin_orbit_eV": 2.83, "magnetic_order": "none"}, "run_times": {"this_property": ["HSE06 single point with band energies, 2 runs (10 atoms, 3×3×3 k-mesh): 18 s (bands at 1 k-point) and 27 s (bands at 4 k-points) on 16 vCPUs (Intel Xeon).", "HSE06+SOC single point with band energies (10 atoms, 3×3×3 k-mesh, bands at 1 k-point): 1.7 min on 16 vCPUs (Intel Xeon).", "Together these used 39 vCPU-minutes."]}}